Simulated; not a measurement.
{"formula": "K2LiMnO4", "space_group": "C2/m", "property": "magnetic ground state among collinear orders", "method": {"name": "r²SCAN+U (U = 1.7 eV on Mn)", "program": "dft", "known_error": "On oxides and halides with a U in our tests, it told rightly whether a magnet has a net moment or is an antiferromagnet in 158 of 184, missed measured ordered moments by 0.3 μB on average, and gave an order to 10 of 11 that really have none. Its competing phases and elements may have used any of our builds. Put on one zero, their energies agreed within 0.13 meV per atom in nine of ten, but about one magnetic run in fifty ended in another state."}, "notes": ["The moments are spins alone, and a site's is that within a sphere whose radius is about 0.4 of its atom's shortest bond.", "A label such as O3 counts that element's sites, in the structure's order.", "In our tests on oxides, the gap in r²SCAN with a U missed measured ones by 0.5 eV on average, and was about as often too wide as too narrow."], "caution": "Some of these results are doubtful; see the notes after them.", "values": {"magnetic_order": "ferromagnetic", "kind_of_order_is_decided_in_this_method": false, "net_moment_μB_per_formula_unit": 2.0, "magnetisation_T": 0.2, "site_moments_μB": {"Mn": 1.55, "O3": 0.03}, "list_of_orders": [{"order": "spins opposed in none of the Mn–Mn pairs at 5.11 Å, all at 5.17 Å and none at 5.32 Å", "energy_meV_per_magnetic_atom": -0.1}, {"order": "parallel spins", "energy_meV_per_magnetic_atom": 0}, {"order": "spins opposed in all of the Mn–Mn pairs at 5.11 Å, all at 5.17 Å and all at 5.32 Å", "energy_meV_per_magnetic_atom": 0.3}, {"order": "spins opposed in all of the Mn–Mn pairs at 5.11 Å, none at 5.17 Å and all at 5.32 Å", "energy_meV_per_magnetic_atom": 0.4}]}, "structure": {"cell": {"a": 8.256, "b": 7.654, "c": 7.449, "beta": 90.48}, "sites": [["K", "4g", 0, 0.217, 0], ["K", "4i", 0.2997, 0, 0.3251], ["Li", "4h", 0, 0.1801, 0.5], ["Mn", "4i", 0.2855, 0, 0.7455], ["O", "4i", 0.0954, 0, 0.6564], ["O", "4i", 0.2768, 0, 0.9716], ["O", "8j", 0.115, 0.3208, 0.3276]], "relaxed_in": "r²SCAN+U (U = 1.7 eV on Mn)", "starting_structure": "a calculated one from the Open Quantum Materials Database"}, "ground_state": {"method": "r²SCAN+U", "program": "dft", "energy_above_hull_meV_per_atom": 11}, "notes_on_the_results": {"notes": ["By their coarse meshes of k-points, the list's energies can be several meV off.", "The lowest orders that were compared lie within 1 meV per magnetic atom of each other, so in this method the crystal would order only below about 10 K, if at all, unless other pairs of spins couple more strongly.", "The magnetic order is undecided, since the lowest states are too close to rank with confidence. One of them has opposed spins and no net moment, and the values are for another.", "No state is clearly lower than this one, of those found from 13 collinear starts. The list's distances and energies, per Mn, are from rougher runs with fewer k-points, on the structure relaxed from parallel spins. With the full k-points, and relaxed only where that promised a gain, the best other state lies 0.1 meV per Mn lower. That is so slight that parallel spins are shown by convention. The gap depends on the order: in r²SCAN+U and on the same k-points, another state, with opposed spins and no net moment, has a gap that is 0.06 eV wider. In the rougher runs, an opposed order at +1.8 meV per Mn has a gap in r²SCAN+U that is 0.26 eV wider than parallel spins'. The list leaves out further states, from +0.4 up.", "The electrons with a U may settle in several states, and this is the lowest that a search found in this cell."]}}